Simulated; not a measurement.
{"formula": "YbWN3", "space_group": "C2/c", "property": "magnetic ground state among collinear orders", "method": {"name": "r²SCAN", "program": "dft", "known_error": "On compounds of Ce, Yb and the actinides in our tests, it told rightly whether a magnet has a net moment or is an antiferromagnet in 29 of 41, and gave moments to 30 of 43 that have no magnetic order. Its competing phases and elements may have used any of our builds. Put on one zero, their energies agreed within 0.13 meV per atom in nine of ten, but about one magnetic run in fifty ended in another state."}, "notes": ["The moments are spins alone, and a site's is that within a sphere whose radius is about 0.4 of its atom's shortest bond.", "A label such as Yb1 counts that element's sites, in the structure's order.", "The values with spin–orbit coupling rest on a further run, with no atom moved and the spins started along c. All the others leave it out.", "r²SCAN binds trivalent Yb too weakly, by about 0.6 eV for each Yb atom beyond its usual error, and divalent YbCl₂ by 0.4, in our tests against measurement. It also puts Yb's filled 4f levels too high, which narrows the gap of a compound of divalent Yb or closes it.", "Beside the open 4f shell of trivalent Ce, Eu or Yb, the gap in r²SCAN usually opens at the 4f levels, and was 4 to 8 times too narrow in our tests on five oxides."], "caution": "Some of these results are doubtful; see the notes after them.", "structure": {"cell": {"a": 11.008, "b": 9.525, "c": 6.195, "beta": 112.51}, "sites": [["Yb", "4e", 0, 0.0893, 0.25], ["Yb", "4e", 0, 0.7179, 0.25], ["W", "8f", 0.2078, 0.4108, 0.222], ["N", "8f", 0.1103, 0.1056, 0.6549], ["N", "8f", 0.1296, 0.243, 0.1621], ["N", "8f", 0.1427, 0.4837, 0.9187]], "relaxed_in": "r²SCAN", "starting_structure": "a guess, made by putting other elements into another crystal's structure, and relaxing or resizing it with learned potentials"}, "values": {"magnetic_order": "antiferromagnetic", "kind_of_order_is_decided_in_this_method": true, "net_moment_μB_per_formula_unit": 0.0, "site_moments_μB": {"Yb1": [0.87, -0.87], "Yb2": [0.81, -0.81], "N2": 0.0}, "with_spin_orbit": {"sizes_of_spin_moments_μB": {"Yb": 0.77}}, "without_it_on_the_same_k_points": {"sizes_of_spin_moments_μB": {"Yb": 0.84}}, "list_of_orders": [{"order": "the ground state's order (spins opposed in half of the Yb1–Yb1 pairs at 3.53 Å, none of the Yb1–Yb2 pairs at 3.54 Å, half of the Yb2–Yb2 pairs at 5.18 Å, all at 5.22 Å and half of the Yb1–Yb2 pairs at 5.64 Å)", "energy_meV_per_magnetic_atom": -1.2}, {"order": "spins opposed in half of the Yb1–Yb1 pairs at 3.53 Å, all of the Yb1–Yb2 pairs at 3.54 Å, half of the Yb2–Yb2 pairs at 5.18 Å, none at 5.22 Å and half of the Yb1–Yb2 pairs at 5.64 Å", "energy_meV_per_magnetic_atom": -1.0}, {"order": "spins opposed in all of the Yb1–Yb1 pairs at 3.53 Å, all of the Yb1–Yb2 pairs at 3.54 Å, all of the Yb2–Yb2 pairs at 5.18 Å, none at 5.22 Å and none of the Yb1–Yb2 pairs at 5.64 Å", "energy_meV_per_magnetic_atom": -0.8}, {"order": "parallel spins", "energy_meV_per_magnetic_atom": 0}]}, "ground_state": {"method": "r²SCAN", "program": "dft", "energy_above_hull_meV_per_atom": 14}, "notes_on_the_results": {"notes": ["By their coarse meshes of k-points, the list's energies can be several meV off.", "The crystal lies 14 meV per atom above another structure of this formula, one built by analogy with a form of LuWN₃, in space group P2_1/m.", "Spins are opposed in half of the Yb1–Yb1 pairs at 3.53 Å and in none of the Yb1–Yb2 pairs at 3.54 Å. The spins form (111) layers 1.3 Å apart, three up and three down.", "This is the lowest state found from 23 collinear starts. The list's distances and energies, per Yb, are from rougher runs with fewer k-points, on the structure relaxed from parallel spins. With the full k-points, and relaxed only where that promised a gain, this state lies 1.1 meV per Yb below parallel spins. Relaxing this order promised next to no gain, so its structure is the one to which the parallel start relaxed. The list leaves out further states, from −0.6 up.", "The ground state's band edges weren't searched for again with spin–orbit coupling, so its gap with that may be too wide."]}}